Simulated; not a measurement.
{"formula": "Li2PbCdO4", "space_group": "I-42m", "property": "electric field gradients and quadrupole couplings", "method": {"name": "r²SCAN", "program": "our DFT code", "known_error": "In our tests on 74 crystals, 83 quadrupole couplings of various elements lay typically 10% from the measured ones, and within 25% four times in five, though small ones can be far off."}, "notes": ["The gradients are for atoms at rest. Vzz is the tensor's principal value of largest size. A coupling is the size of eQVzz/h, for the isotope's tabulated quadrupole moment Q (Stone, IAEA, INDC(NDS)-0833, 2021).", "Spin–orbit coupling is left out, which can move the gradients at and beside Pb. In our tests it moved some heavy elements' by next to nothing, and Bi's in Bi₂Se₃ by over half.", "We haven't compared a gradient at Pb with measurement, so the known error doesn't cover it.", "The remaining notes are on the crystal's structure and ground state.", "The gap of an oxide of Zn, Cd, In or tetravalent Sn in r²SCAN is often half the real one."], "structure": {"cell": {"a": 5.165, "c": 7.551}, "sites": [["Li", "4d", 0, 0.5, 0.25], ["Pb", "2a", 0, 0, 0], ["Cd", "2b", 0, 0, 0.5], ["O", "8i", 0.2397, 0.2397, 0.1486]], "relaxed_in": "r²SCAN", "starting_structure": "a calculated one from the Alexandria database"}, "values": {"sites": {"Li": {"Vzz_1e21_V_per_m2": 0.24, "asymmetry": 0.0, "Vzz_axis": "along c", "isotope": "7Li", "quadrupole_coupling_size_MHz": 0.23, "highest_NQR_line_MHz": 0.115}, "Pb": {"Vzz_1e21_V_per_m2": 13.4, "asymmetry": 0.0}, "Cd": {"Vzz_1e21_V_per_m2": 8.44, "asymmetry": 0.0}, "O": {"Vzz_1e21_V_per_m2": 10.9, "asymmetry": 0.52, "isotope": "17O", "quadrupole_coupling_size_MHz": 6.72, "highest_NQR_line_MHz": 1.93}}}, "ground_state": {"method": "r²SCAN", "program": "our DFT code", "energy_above_hull_meV_per_atom": 42, "magnetic_order": "none"}, "repeats": [{"of": "a calculation of field gradients", "report": ["Electric field gradients at Li, by VASP in r²SCAN, for the crystal at rest. Vzz is the tensor's principal value of largest size, in 10²¹ V/m², and η its asymmetry. C_Q is the size of eQVzz/h, for ⁷Li, which has spin 3/2 and Q = −40 mb. Every atom is held where it was in our DFT code's calculation of the field gradients.", "Li: Vzz = +0.24 along c and η = 0, so ⁷Li has C_Q = 0.233 MHz and its NQR line at 0.117 MHz.", "Vzz at other sites: Pb +13.1, Cd +7.18, O +11.2.", "Spin–orbit coupling is left out, which can move the gradients at and beside Pb.", "In our tests in r²SCAN, gradients of under 10²¹ V/m² differed between the two codes by 0.09 × 10²¹ or more at one site in ten.", "The number of sites follows from the structure, which the repeat holds, so it isn't checked."]}], "run_times": {"this_property": ["Our DFT code, r²SCAN single point with electric field gradients (8 atoms, 7×7×7 k-mesh): 9 s on 4 vCPUs (Intel Xeon)."]}}